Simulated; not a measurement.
{"formula": "Ti3Mn", "space_group": "Cmcm", "property": "orbital make-up of the electronic states", "method": {"name": "r²SCAN, with Löwdin's projections of the states", "program": "our DFT code", "known_error": "In our tests on 61 crystals, our DFT code and VASP agreed within 0.05 eV on a centre and 1 point on a share nine times in ten, but another choice of orbitals often changes a share by 10 to 60% of itself, and typically moves a centre by 0.1 eV, or by 0.3 for an early metal's d and 0.7 for a metal's p."}, "notes": ["Our DFT code projects the states on free atoms' orbitals, made orthogonal by Löwdin's method, and our own script averages over energy, so counts and shares are approximate.", "A shell's centre is the mean energy of the middle 80% of its filled states, over all its element's atoms, and its marks are the means around their 10% and 90% points. Its count includes its share of the bonds, so a formally empty shell has one too.", "Energies are from the Fermi level, and states are counted down to −12 eV, or −17 for Ti 3d. A shell may have gaps between its marks, so its centre is a mean and needn't be a level. Weight in a distant band can pull a mark far out, and the centre too.", "Densities of states are of both spins, and are converged to about 5%, except beside narrow peaks and in dips. Those at the Fermi level are averaged over about 0.1 eV, so beside a steep edge they take in its tail.", "The rest of the states lies in shells that aren't named, such as most elements' outer s, or in no orbital, as between the atoms. Most metals' empty p shells aren't projected on, so their neighbours' counts and shares take in part of that weight.", "The remaining notes are on the crystal's structure and ground state.", "r²SCAN can give a metal moments that are too large, or that the real one lacks, and can choose the wrong order."], "values": {"filled_shells": {"Ti 3d": {"electrons_per_atom": 2.9, "centre_eV": -1.38, "lower_mark_eV": -3.0, "upper_mark_eV": -0.3}, "Mn 3d": {"electrons_per_atom": 5.7, "centre_eV": -2.62, "lower_mark_eV": -3.3, "upper_mark_eV": -0.8}}, "states_at_the_fermi_level_per_eV_per_atom": 0.78, "mean_states_per_eV_per_atom_in_ranges_from_the_fermi_level": {"−1.5 to 0 eV": 1.28, "−0.3 to 0 eV": 1.04, "0 to 0.3 eV": 0.79, "0 to 1.5 eV": 1.08}, "shares_at_the_fermi_level_percent": {"Ti 3d": 58, "Mn 3d": 25, "the rest": 17}, "states_at_the_fermi_level_per_eV_per_atom_of_its_element": {"Ti 3d": 0.6, "Mn 3d": 0.78}}, "structure": {"cell": {"a": 6.405, "b": 9.108, "c": 4.518}, "sites": [["Ti", "4c", 0, 0.1331, 0.25], ["Ti", "8g", 0.2462, 0.3789, 0.25], ["Mn", "4c", 0, 0.6211, 0.25]], "relaxed_in": "r²SCAN", "starting_structure": "a calculated one from the Open Quantum Materials Database"}, "ground_state": {"method": "r²SCAN", "program": "our DFT code", "energy_above_hull_meV_per_atom": 20, "magnetic_order": "ferrimagnetic"}, "notes_on_the_results": {"notes": ["Within 1.5 eV of the Fermi level the density of states, per eV and atom and averaged over about 0.1 eV, is highest (1.61) at −1.00 eV. It stays above half of that from −1.48 to −0.03 eV. Within 1.5 eV of the Fermi level it is lowest (0.77) at the lower end of that range.", "The remaining notes are on the crystal's structure and ground state.", "Another structure of this formula, one from Alexandria in space group Immm, lies 17 meV per atom below the crystal."]}, "run_times": {"this_property": ["Our DFT code, r²SCAN single point with density of states (8 atoms, 392 k-points, 2,535-point k-mesh for the density of states, spin-polarised): 22 s on 16 vCPUs (AMD EPYC)."]}}